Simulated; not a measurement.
{"formula": "C19H16ClRh", "space_group": "C2", "property": "Bader charges", "method": {"name": "r²SCAN+rVV10, with Bader's analysis of the density", "program": "our DFT code", "known_error": "In our tests on over 100 crystals, our DFT code's and VASP's mean charges of an element differed by 0.01 e in the median, and by about 0.3 e at most, in perchlorates, where our DFT code's match a calculation with all the electrons."}, "notes": ["Sites are numbered by element in the order of the structure's list, and are given only where an element's atoms differ by 0.05 e or more.", "A Bader charge is not an oxidation state: in a salt it's usually smaller, and in an alloy it also counts how the atoms share the space.", "Our own script averages the atoms' charges, and gives any maximum of the density on a bond between two like atoms of a non-metal or metalloid to those atoms.", "The remaining notes are on the crystal's structure and ground state.", "In a crystal of molecules, the gap in r²SCAN+rVV10 was typically 35 to 45% narrower than by G₀W₀ in our tests."], "values": {"mean_charges_e": {"Rh": 0.55, "C": -0.04, "H": 0.05, "Cl": -0.55}, "charges_of_unlike_sites_e": {"C1": -0.04, "C2": -0.06, "C3": -0.04, "C4": -0.05, "C5": -0.05, "C6": -0.03, "C7": 0.0, "C8": -0.12, "C9": -0.03, "C10": -0.05, "C11": -0.09, "C12": 0.01, "C13": 0.03, "C14": -0.09, "C15": -0.04, "C16": -0.12, "C17": -0.05, "C18": 0.03, "C19": 0.0, "H1": 0.08, "H2": 0.04, "H3": 0.05, "H4": 0.05, "H5": 0.1, "H6": 0.04, "H7": 0.04, "H8": 0.05, "H9": 0.04, "H10": 0.05, "H11": 0.01, "H12": 0.05, "H13": 0.05, "H14": 0.07, "H15": 0.02, "H16": 0.05}, "mean_basin_volumes_Å3": {"Rh": 18.3, "C": 10.4, "H": 6.8, "Cl": 29.0}}, "structure": {"cell": {"a": 16.885, "b": 7.909, "c": 11.522, "beta": 105.76}, "sites": [["Rh", "4c", 0.0865, 0.0006, 0.0691], ["C", "4c", 0.0274, 0.4765, 0.7748], ["C", "4c", 0.0331, 0.3896, 0.6726], ["C", "4c", 0.069, 0.4186, 0.8889], ["C", "4c", 0.0818, 0.2451, 0.6848], ["C", "4c", 0.1077, 0.7967, 0.4844], ["C", "4c", 0.1145, 0.9241, 0.4048], ["C", "4c", 0.1164, 0.2705, 0.903], ["C", "4c", 0.1215, 0.1809, 0.2074], ["C", "4c", 0.1228, 0.1864, 0.7987], ["C", "4c", 0.1496, 0.6444, 0.4864], ["C", "4c", 0.1555, 0.2018, 0.0228], ["C", "4c", 0.164, 0.9022, 0.3258], ["C", "4c", 0.1679, 0.2991, 0.1429], ["C", "4c", 0.1707, 0.0344, 0.2401], ["C", "4c", 0.1985, 0.6208, 0.4081], ["C", "4c", 0.2041, 0.0529, 0.0539], ["C", "4c", 0.2058, 0.7486, 0.329], ["C", "4c", 0.2459, 0.0635, 0.1899], ["C", "4c", 0.2419, 0.7554, 0.793], ["H", "4c", 0.0103, 0.5891, 0.2345], ["H", "4c", -0.001, 0.4351, 0.5846], ["H", "4c", 0.0635, 0.4884, 0.9672], ["H", "4c", 0.0706, 0.8163, 0.5468], ["H", "4c", 0.0719, 0.2214, 0.2438], ["H", "4c", 0.0815, 0.0421, 0.4032], ["H", "4c", 0.0881, 0.1778, 0.6056], ["H", "4c", 0.1449, 0.5456, 0.5495], ["H", "4c", 0.1497, 0.4315, 0.137], ["H", "4c", 0.1592, 0.0721, 0.8073], ["H", "4c", 0.1976, 0.8032, 0.8389], ["H", "4c", 0.2011, 0.4822, 0.7756], ["H", "4c", 0.2314, 0.5027, 0.4097], ["H", "4c", 0.226, 0.9722, 0.9933], ["H", "4c", 0.2241, 0.793, 0.6982], ["H", "4c", 0.2435, 0.7294, 0.2676], ["Cl", "4c", 0.0277, 0.8731, 0.8774]], "relaxed_in": "r²SCAN+rVV10", "starting_structure": "a measured one from the Crystallography Open Database"}, "ground_state": {"method": "r²SCAN+rVV10", "program": "our DFT code", "energy_above_hull_meV_per_atom": 174, "magnetic_order": "none"}, "notes_on_the_results": {"notes": ["The basins leave out 4% of the cell, where the density is under 0.001 electrons per bohr³."]}, "run_times": {"this_property": ["Our DFT code, r²SCAN+rVV10 single point with Bader charges (74 atoms, 72 k-points): 82 s on 16 vCPUs (Intel Xeon)."]}}